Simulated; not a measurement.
{"formula": "VCl5", "space_group": "P-1", "property": "band gap under pressure", "method": {"name": "r²SCAN+rVV10, from cells of slightly less and more volume with the shape and atoms relaxed, at 0 K", "program": "dft", "known_error": "In our tests of r²SCAN on nine mostly stiff crystals without moments, the gap's dE/d ln V was on average 1.0 eV from the measured one and its dE/dP 7 meV per GPa, though a soft crystal's error per GPa can be many times that."}, "notes": ["Its molecules, chains or layers are only weakly bound to one another, so the modulus, and any slope per GPa, is rough."], "caution": "Some of these results are doubtful; see the notes after them.", "values": {"gap_slope_with_pressure_meV_per_GPa": -47.0, "gap_slope_with_log_volume_eV": 0.7, "least_direct_gap_slope_with_log_volume_eV": 0.16, "hydrostatic_bulk_modulus_GPa": 14.9}, "structure": {"cell": {"a": 5.955, "b": 6.464, "c": 8.776, "alpha": 108.9, "beta": 90.97, "gamma": 116.07}, "sites": [["V", "2i", 0.1074, 0.2239, 0.224], ["Cl", "2i", 0.0738, 0.8161, 0.5698], ["Cl", "2i", 0.1192, 0.6221, 0.8503], ["Cl", "2i", 0.2409, 0.1839, 0.956], ["Cl", "2i", 0.3043, 0.0117, 0.2485], ["Cl", "2i", 0.4436, 0.5756, 0.3306]], "relaxed_in": "r²SCAN+rVV10", "starting_structure": "a calculated one from the Materials Project"}, "ground_state": {"method": "r²SCAN+rVV10", "program": "dft", "energy_above_hull_meV_per_atom": 0, "band_gap_eV": 1.15, "magnetic_order": "none"}, "notes_on_the_results": {"notes": ["With 2% less and more volume (steps of 0.02 in ln V), and the shape and atoms relaxed, the pressure changes by +0.32 and −0.27 GPa, which is a bulk modulus of 14.9 GPa. Each 1% of volume changes a by 0.39%, b by 0.36% and c by 0.28%, and the angles too.", "The r²SCAN+rVV10 gap changes by −15 meV when squeezed and by +13 meV when stretched, so dE/d ln V is 0.70 eV and dE/dP is −47.0 meV per GPa.", "The least direct gap changes by −3 meV when squeezed and by +3 meV when stretched, so its dE/d ln V is 0.16 eV and its dE/dP is −10.5 meV per GPa.", "A slope of under 1 eV in the volume is within the method's error, so even its sign is unsure.", "The remaining notes are on the crystal's structure and ground state.", "In our tests on crystals of molecules, so narrow a gap in r²SCAN+rVV10 was typically 25 to 40% narrower than HSE06's."]}, "run_times": {"this_property": ["r²SCAN+rVV10 relaxation in a fixed cell, 11 runs (12 atoms, 160 k-points): from 9 s (1 step) to 35 s (5 steps) on 16 vCPUs (AMD EPYC), summing to 3.7 min.", "r²SCAN+rVV10 single point with band energies, 3 runs (12 atoms, 48 k-points, bands at 71 k-points): 7 to 9 s each on 16 vCPUs (AMD EPYC), summing to 24 s.", "Together these used 66 vCPU-minutes."]}}